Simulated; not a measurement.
{"formula": "CdSb2Se4", "space_group": "C2/m", "property": "relaxed structure and formation energy", "method": {"name": "r²SCAN+rVV10", "program": "dft", "known_error": "On layered crystals in our tests, it missed measured formation enthalpies by 0.08 eV per atom and volumes by 1.9% on average. Its competing phases and elements may have used any of our builds. Put on one zero, their energies agreed within 0.13 meV per atom in nine of ten, but about one magnetic run in fifty ended in another state."}, "notes": ["A learned potential took the relaxation's first steps, and DFT finished it. No distortion of lower symmetry was looked for, except any that an order of spins or orbitals brings, so the crystal may be unstable against one.", "The values with spin–orbit coupling rest on a further run, with no atom moved. All the others leave it out.", "The hull is built from a list of measured and predicted phases of these elements, in the same method. Most of those were relaxed by a learned potential and then loosely by DFT, which in a few left the potential's cell as it was.", "A label such as Se1 counts that element's sites, in the structure's order.", "The formation energy is relative to hcp Cd, rhombohedral Sb and trigonal Se.", "Our list of phases has no other structure of this formula, so none was compared.", "Without spin–orbit coupling, a narrow gap in r²SCAN+rVV10 of a compound of Sb, Te, Hg or Tl can be too wide as well as too narrow."], "values": {"formation_energy_eV_per_atom": -0.389, "energy_above_hull_meV_per_atom": 25, "cohesive_energy_eV_per_atom": 2.92, "band_gap_eV": 0.71, "gap_is_direct": false, "least_direct_gap_eV": 1.01, "density_g_per_cm3": 5.61, "volume_Å3_per_atom": 28.4, "magnetic_order": "none", "formation_energy_with_spin_orbit_eV_per_atom": -0.382, "band_gap_with_spin_orbit_eV": 0.68, "least_direct_gap_with_spin_orbit_eV": 0.98, "dimensions_of_bonding": 2, "is_polar": false, "nearest_neighbours_Å": {"Sb–Se": 2.66, "Cd–Se": 2.8}, "neighbours": {"Cd": "6 Se (4 at 2.80 and 2 at 2.83 Å) [CdSe₆ octahedron]", "Sb": "6 Se (3 at 2.66 to 2.74 and 3 at 3.11 to 3.28 Å)", "Se1": "3 Sb (2 at 2.74 and 1 at 3.28 Å) and 1 Cd at 2.83 Å", "Se2": "3 Sb (1 at 2.66 and 2 at 3.11 Å) and 2 Cd at 2.80 Å"}, "shortest_distances_of_other_pairs_Å": {"Cd–Sb": 3.9}, "lowest_mixture_of_other_formulas": [{"formula": "Sb2Se3", "space_group": "Pnma", "share_of_atoms": 0.714, "formation_energy_eV_per_atom": -0.289, "structure_is_from": "the Materials Project"}, {"formula": "CdSe", "space_group": "P6_3mc", "share_of_atoms": 0.286, "formation_energy_eV_per_atom": -0.726, "structure_is_from": "the Materials Project"}], "energy_above_that_mixture_meV_per_atom": 25}, "structure": {"cell": {"a": 13.503, "b": 4.023, "c": 7.439, "beta": 100.31}, "sites": [["Cd", "2a", 0, 0, 0], ["Sb", "4i", 0.2663, 0, 0.7567], ["Se", "4i", 0.1203, 0, 0.3531], ["Se", "4i", 0.374, 0, 0.093]], "relaxed_in": "r²SCAN+rVV10", "before_relaxation": {"source": "a calculated one from the Alexandria database", "space_group": "C2/m", "cell": {"a": 13.776, "b": 4.078, "c": 7.826, "beta": 103.5}, "sites": [["Cd", "2a", 0, 0, 0], ["Sb", "4i", 0.257, 0, 0.7599], ["Se", "4i", 0.1321, 0, 0.339], ["Se", "4i", 0.3739, 0, 0.0855]]}}, "notes_on_the_results": {"notes": ["Through its 6 Se, Cd shares edges with 2 Cd and 6 Sb, and corners with 6 Sb. Through its 6 Se, Sb shares edges with 3 Cd and 6 Sb, and corners with 3 Cd.", "The strongest bonds, judged by their lengths, form layers, and the shortest contact between those is Sb–Se at 3.28 Å.", "No moments survive from a start with parallel spins.", "The band gap is indirect, from a point near k = (0.01, 0.14, 0.5) to a point near k = (0.32, 0, −0.39). At their nearest, the two edges' k-points lie 0.29 Å⁻¹ apart. The least direct gap lies at a point near k = (0.26, 0, −0.42). Here k is in the reciprocal axes of the conventional cell."]}, "run_times": {"relaxation_and_ground_state": ["The learned potential PET-MAD, first guess at the structure, which DFT may not use (7 atoms): 11 s on 4 vCPUs (AMD EPYC).", "r²SCAN+rVV10 single point, 3 runs (7 atoms): from 11 s (72 k-points) to 24 s (60 k-points, spin-polarised) on 4 vCPUs (Intel Xeon), summing to 54 s.", "r²SCAN+rVV10 relaxation (7 atoms, 60 k-points, 12 steps): 49 s on 4 vCPUs (Intel Xeon).", "r²SCAN+rVV10 relaxation, 2 runs (7 atoms): 9 s (96 k-points, 8 steps) and 11 s (200 k-points, 7 steps) on 16 vCPUs (AMD EPYC).", "r²SCAN+rVV10 single point with band energies (7 atoms, 120 k-points, bands at 183 k-points): 6 s on 16 vCPUs (AMD EPYC).", "r²SCAN+rVV10 single point with band energies, 2 runs (7 atoms, 120 k-points): 9 s (bands at 27 k-points) and 10 s (bands at 26 k-points) on 4 vCPUs (Intel Xeon).", "r²SCAN+rVV10+SOC single point with band energies (7 atoms, 72 k-points, bands at 13 k-points): 6 s on 16 vCPUs (AMD EPYC).", "Together these used 17 vCPU-minutes."]}}